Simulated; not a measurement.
{"formula": "Sc14HfAl", "space_group": "Amm2", "property": "magnetic ground state among collinear orders", "method": {"name": "r²SCAN", "program": "dft", "known_error": "On metals with no moment on V to Ni or in an f shell in our tests, it told rightly whether a magnet has a net moment or is an antiferromagnet in 4 of 7, gave moments to 7 of 18 that have no magnetic order, and made weak magnets' moments several times too large. Its competing phases and elements may have used any of our builds. Put on one zero, their energies agreed within 0.13 meV per atom in nine of ten, but about one magnetic run in fifty ended in another state."}, "notes": ["The moments are spins alone, and a site's is that within a sphere whose radius is about 0.4 of its atom's shortest bond.", "A label such as Sc1 counts that element's sites, in the structure's order.", "The values with spin–orbit coupling rest on a further run, with no atom moved and the spins started along c. All the others leave it out.", "r²SCAN can give a metal moments that are too large, or that the real one lacks, and can choose the wrong order."], "caution": "Some of these results are doubtful; see the notes after them.", "structure": {"cell": {"a": 9.95, "b": 7.661, "c": 10.083}, "sites": [["Sc", "2a", 0, 0, 0], ["Sc", "2a", 0, 0, 0.4476], ["Sc", "4c", 0.2293, 0, 0.2203], ["Sc", "4c", 0.2794, 0, 0.6539], ["Sc", "4d", 0, 0.2033, 0.7201], ["Sc", "4e", 0.5, 0.2092, 0.156], ["Sc", "8f", 0.2604, 0.2102, 0.9351], ["Hf", "2b", 0.5, 0, 0.423], ["Al", "2b", 0.5, 0, 0.8774]], "relaxed_in": "r²SCAN", "starting_structure": "a calculated one from the Alexandria database"}, "values": {"magnetic_order": "ferrimagnetic", "kind_of_order_is_decided_in_this_method": false, "net_moment_μB_per_formula_unit": 1.34, "magnetisation_T": 0.041, "site_moments_μB": {"Sc1": 0.03, "Sc2": 0.17, "Sc3": [0.36, 0.29], "Sc4": [-0.21, -0.24], "Sc5": 0.36, "Sc6": -0.23, "Sc7": [0.09, -0.04], "Hf": 0.06}, "spin_polarisation_at_fermi_level_percent": -14, "with_spin_orbit": {"sizes_of_spin_moments_μB": {"Sc": {"from": 0.03, "to": 0.36}}, "net_spin_moment_μB_per_formula_unit": 1.38}, "without_it_on_the_same_k_points": {"sizes_of_spin_moments_μB": {"Sc": {"from": 0.03, "to": 0.36}}, "net_spin_moment_μB_per_formula_unit": 1.33}, "list_of_orders": [{"order": "the ground state's order (spins opposed in none of the Sc2–Sc5 pairs at 3.16 Å, all of the Sc3–Sc6 pairs at 3.20 Å and none of the Sc3–Sc3 pairs at 5.39 Å)", "energy_meV_per_magnetic_atom": -0.4}, {"order": "spins opposed in all of the Sc1–Sc3 pairs at 3.18 Å, all of the Sc3–Sc6 pairs at 3.20 Å and none of the Sc3–Sc3 pairs at 5.39 Å (0.3 μB on only 7/10 of the Sc)", "energy_meV_per_magnetic_atom": 2.9}, {"order": "spins opposed in none of the Sc1–Sc3 pairs at 3.18 Å, all of the Hf–Sc3 pairs at 3.38 Å and none of the Sc3–Sc3 pairs at 5.39 Å (0.4 μB on only 2/5 of the Sc and 0.2 μB on Hf)", "energy_meV_per_magnetic_atom": 4.3}]}, "ground_state": {"method": "r²SCAN", "program": "dft", "energy_above_hull_meV_per_atom": 80}, "notes_on_the_results": {"notes": ["By their coarse meshes of k-points, the list's energies can be several meV off.", "The polarisation is averaged over about 0.1 eV, and is negative since it favours the minority spin.", "The magnetic order is undecided, since the lowest states are too close to rank with confidence. One of them has opposed spins and no net moment, and the values are for another. Spins are parallel out to 3.13 Å, and opposed in all of the Sc3–Sc6 pairs at 3.20 Å and in none of the Sc6–Sc6 pairs at 3.21 Å. That leaves out the Sc atoms with smaller moments.", "This is the lowest state found from 60 collinear starts. The list's distances and energies, per magnetic atom, are from rougher runs with fewer k-points, on the structure relaxed from parallel spins. With the full k-points, and relaxed only where that promised a gain, the lowest of them no longer lies lower. Some spins of a parallel start turned over by themselves, so there is no relaxed parallel state to compare with. The list leaves out further states, from +4.8 up. The atoms that count as magnetic here are 4/7 of the Sc."]}}